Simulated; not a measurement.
{"formula": "ZrFe2", "space_group": "Fd-3m", "property": "the elastic constants, and the bulk, shear and Young's moduli, in HSE06", "method": {"name": "small strains in HSE06, starting from the crystal as relaxed in HSE06", "program": "dft", "run_in": "HSE06", "in_general": "The crystal is relaxed in HSE06, with D3 dispersion if its ground state is in HSE06+D3 or has layers, chains or molecules, and strained slightly along each independent direction, in its magnetic order. Each cell's atoms are relaxed on a coarse k-mesh, and r²SCAN's change of stress on a fine one corrects for that, except in magnetic, correlated or nearly gapless insulators. The moduli are Hill's means at 0 K. The DFT code relaxes the crystal and each strained cell's atoms, and gives the stresses. Our own scripts combine them and fit the constants.", "caveats": ["Those differ slightly, which adds to the error of any difference between the runs, and can by itself fail a check."]}, "caution": "Some of these results are doubtful; see the notes after them.", "structure": {"origin_choice": 2, "cell": {"a": 7.23}, "sites": [["Zr", "8a", 0.125, 0.125, 0.125], ["Fe", "16d", 0.5, 0.5, 0.5]], "relaxed_in": "HSE06", "starting_structure": "a measured one from the Crystallography Open Database"}, "values": {"bulk_modulus_in_HSE06_in_GPa": 123, "shear_modulus_in_HSE06_in_GPa": 70, "Young's_modulus_in_HSE06_in_GPa": 176}, "notes_on_the_results": {"notes": ["The DFT code strained the relaxed crystal in HSE06. Its largest moment is 3.03 μB. Its stresses are corrected for a coarse k-mesh by runs of r²SCAN. r²SCAN has next to no gap there, so that correction is rough. HSE06 is poor for d metals. In a magnetic alloy or element, HSE06 has several states of the d orbitals, and one of lower symmetry may lie below this one. In our tests in HSE06 one did in four of eight such metals, by 0.04 to 0.21 eV per atom.", "Elastic constants in GPa (atoms relaxed under strains of about 2%): C₁₁ = 216, C₁₂ = 76.6, C₄₄ = 69.4.", "A polycrystal, by Hill's mean: bulk modulus 123 GPa, shear modulus 69.5 GPa, Young's modulus 176 GPa, Poisson's ratio 0.26.", "With 216 k-points on the coarse mesh in place of 125, the bulk and shear moduli are 125 and 73.6 GPa, and single strains' stiffnesses move by up to 8%.", "Held at the hybrid's lattice and not its own, and with its atoms relaxed, r²SCAN gives a bulk modulus of 106 GPa and a shear modulus of 74.9 GPa."], "on_the_method": {"caveats": ["The DFT code strained the relaxed crystal in HSE06. Its largest moment is 3.03 μB. Its stresses are corrected for a coarse k-mesh by runs of r²SCAN.", "With 216 k-points on the coarse mesh in place of 125, the bulk and shear moduli are 125 and 73.6 GPa, and single strains' stiffnesses move by up to 8%.", "r²SCAN has next to no gap there, so that correction is rough. HSE06 is poor for d metals. In a magnetic alloy or element, HSE06 has several states of the d orbitals, and one of lower symmetry may lie below this one. In our tests in HSE06 one did in four of eight such metals, by 0.04 to 0.21 eV per atom."]}}, "run_times": {"this_calculation": ["r²SCAN relaxation in a fixed cell for the elastic constants, 3 runs (6 atoms, 13×13×13 k-mesh, spin-polarised): from 8 s (1 step) to 2.8 min (3 steps) on 16 vCPUs (AMD EPYC), summing to 4.0 min.", "HSE06 relaxation in a fixed cell for the elastic constants, 3 runs (6 atoms, 5×5×5 k-mesh, spin-polarised): from 28 s (1 step) to 2.0 min (3 steps) on 16 vCPUs, summing to 4.3 min.", "r²SCAN single point for the elastic constants, 5 runs (6 atoms, spin-polarised): from 10 s (5×5×5 k-mesh) to 18 s (6×6×6 k-mesh) on 4 vCPUs (AMD EPYC), summing to 71 s.", "r²SCAN single point for the elastic constants (6 atoms, 13×13×13 k-mesh, spin-polarised): 46 s on 4 vCPUs (AMD EPYC).", "r²SCAN single point for the elastic constants, 2 runs (6 atoms, 13×13×13 k-mesh, spin-polarised): 31 to 32 s each on 16 vCPUs (AMD EPYC).", "HSE06 single point for the elastic constants, 2 runs (6 atoms, 6×6×6 k-mesh, spin-polarised): 90 s to 1.9 min each on 16 vCPUs.", "Together these used 3.5 vCPU-hours."]}}